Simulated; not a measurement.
{"fragment": "NH2", "formula": "H2N", "covered_by": "Cl*, 6 in the cell, or 6.0 a nm²", "face": "Rh(111)", "about": "Part of a network of reactions for the thermal atomic layer deposition of Rh on itself. The slab was cut from the crystal at rev-vdW-DF2's lattice (a = 3.811 Å), and is 6.6 Å thick, with its lowest 50% of atoms held. In rev-vdW-DF2's tests of this slab with Cl, CO and an adatom, a finer k-mesh than the energies' moved an energy of adsorption by up to 0.01 eV (0.6%), a wider cell (where the site was the same) by 0.04 eV (2.1%), and more held layers by 0.06 eV (3.0%), where the percentages are of those energies' mean size. The clean slab has no moment in rev-vdW-DF2, but r²SCAN+rVV10 has a magnetic state that is 3 meV an atom lower, which isn't used.", "method": "Plane-wave PAW DFT in our DFT code. rev-vdW-DF2 made the structures and vibrations, from starts that learned potentials proposed, and r²SCAN+rVV10, optB88-vdW and RPBE are single points on those structures. optB88-vdW is close kin to rev-vdW-DF2, so their agreement shows little. RPBE has no dispersion, so it binds large fragments too weakly, to the slab and to each other. A star marks what is adsorbed. Energies are electronic, with no zero-point energy unless they say so. PET-MAD ran with D3 dispersion. The slab is Rh64, with its lowest 32 atoms held, in a cell of 1.01 nm² by 22.5 Å, with a dipole correction. Its k-mesh is 2×2 shifted for structures and 3×3 shifted for energies, which are extrapolated from a Gaussian smearing of 0.2 eV. Each energy had a search for lower electronic states. rev-vdW-DF2's also tested for a magnet, and the other methods have spin only where it found one. In a bond or a structure the slab's atoms are marked (s) and the layer's (l), and z is from the slab's highest atom under the layer alone. Atoms count as bonded within 1.22 times the sum of their covalent radii plus 0.1 Å, and hollows of different stacking aren't told apart. Wavenumbers are with the slab held still, so by the reduced mass the stretch of a bond to one of its atoms is too low, by up to about half where that atom is much the lighter. The layer is held still too, so the stretch of a heavy atom's bond to one of its light atoms can be several times too low. The layer's copies are spectators, and whatever the equation names is added to them. Every structure has that same count, which stay whole on the slab but are arranged anew, and its energy is taken against the layer alone, as its own search arranged it, which needn't be the lowest way. What is added can squeeze the spectators into the rest of a small cell, which can cost more than on a wide face at this coverage. Only a metal atom that is added, bare or in a complex, may bond to spectators, and not if one of its ligands is their like. Any other bond to one counts as another species, and so as another step. Whether such a layer would form, or last at a process's temperature, isn't tested here.", "the_layer_alone_in_rev-vdW-DF2": {"copies_by_their_bonds": {"Cl to 3 Rh": 4, "Cl to 2 Rh": 2}}, "known_errors": ["Against 9 binding energies of H, O and small molecules on Ru, Rh and Ir, derived from measurements, the mean absolute error was 0.33 eV (29% of the mean size) in rev-vdW-DF2, 0.49 (43%) in r²SCAN+rVV10, 0.33 (29%) in optB88-vdW and 0.29 (25%) in RPBE. In rev-vdW-DF2, all of them were too strong. RPBE's error is mostly that of NH₃ and two alkanes, which it binds too weakly or not at all. In rev-vdW-DF2, 7 differences between them of over 0.2 eV (0.61 on average) were 25% off, and 100% had the right sign. So rev-vdW-DF2 missed our pass mark (0.2 eV and 25%, with differences under 50% off and 85% right in sign). Trends between faces are barely tested. No measured case had a halogen, a precursor or a large ligand, or was on Mo or a compound.", "That check is of clean faces. Among spectators only two values were checked, water's binding among O on Ru and CO's barrier to burning among O on Rh (with 0.44 of a layer, against the measured 0.5), and the mean absolute error was 0.18 eV (20% of the mean size) in rev-vdW-DF2, 0.33 (37%) in r²SCAN+rVV10, 0.18 (21%) in optB88-vdW and 0.27 (30%) in RPBE. These are too few for a pass.", "A lower arrangement may exist. A fragment that is no step's reactant has seldom had such a start.", "Of 161 random states and tops on covered faces, a search twice as long from another seed found one lower by over 0.1 eV for 29 (18%), by 1.12 eV at most, and only a higher one for 25. It found one for 1 of the 2 that had none.", "In 14 random cases with no spin in the narrower cells, VASP's r²SCAN+rVV10 gave the saddles' heights over their two ends within 0.008 eV of this program's on average (1.0% of their mean size), and 0.04 eV at worst."], "search": "The learned potential PET-MAD relaxed 72 starts, and then 32 changes to the lowest. Some were set aside, as it bonded to a spectator (14 starts). Another learned potential relaxed the lowest again. DFT relaxed 4 of the proposed structures.", "reaction": "NH3(g) → NH2* + 0.5 H2(g)", "its_energy_eV": {"covered": {"rev-vdW-DF2": -0.23, "r²SCAN+rVV10": -0.3, "optB88-vdW": -0.28, "RPBE": 0.35, "range": "0.65 eV, 224% of their mean size (0.07 eV without RPBE)", "signs": "differ, but only by RPBE's"}, "clean": {"rev-vdW-DF2": -0.48, "r²SCAN+rVV10": -0.57, "optB88-vdW": -0.48, "RPBE": 0.08}}, "rise_from_the_clean_face_eV": {"rev-vdW-DF2": 0.25, "r²SCAN+rVV10": 0.27, "optB88-vdW": 0.21, "RPBE": 0.27, "range": "0.06 eV, 24% of their mean size (0.06 eV without RPBE)", "signs": "agree"}, "in_rev-vdW-DF2": {"bonded": "N to 2 Rh", "bonded_on_the_clean_face": "N to 2 Rh", "bonds_to_the_slab_Å": {"N1–Rh(s)": [2.05, 2.08]}, "own_bonds_Å": {"N1–H2": 1.03, "N1–H3": 1.02}, "bader_charge_e": -0.19, "bader_charges_e": {"N1": -0.97, "H2": 0.39, "H3": 0.39}, "work_function_eV": {"the_layer_alone": 5.45, "with_it": 5.32}, "wavenumbers_cm-1": "223 318 489 677 685 740 1483 3324 3417", "to_the_nearest_spectators_Å": ["H2–Cl(l) 2.73", "H3–Cl(l) 2.74", "N1–Cl(l) 3.60"], "structure_Å": "N1 0.00 0.00 1.64; H2 0.06 -0.84 2.22; H3 -0.03 0.84 2.23; Rh(s) -1.27 0.00 0.03; Rh(s) 1.33 0.07 0.04; Cl(l) 0.75 -3.48 1.99; Cl(l) -0.64 3.50 1.99; Cl(l) 3.42 -1.06 2.00"}, "run_times": ["a search for a fragment's layers with the learned potential PET-MAD (80 atoms): 1,320 s on 16 vCPUs (AMD EPYC).", "anneals by molecular dynamics, and relaxations with a learned potential, and not DFT (70 atoms): 82 s on one shared H100.", "relaxations with a learned potential, and not DFT, 2 runs (70 to 73 atoms): 1 to 2 s each on one shared H100.", "rev-vdW-DF2 relaxation of a slab in our DFT code, 8 runs (70 to 73 atoms): 43 to 120 s each on 16 vCPUs (AMD EPYC, Intel Xeon).", "rev-vdW-DF2 single point on a slab in our DFT code, with a search for lower electronic states, 3 runs (70 to 73 atoms): 22 to 533 s each on 16 vCPUs (AMD EPYC, Intel Xeon).", "a search for a fragment's poses with the learned potential PET-MAD (67 atoms): 59 s on 16 vCPUs (AMD EPYC).", "a search for a fragment's poses among spectators with the learned potential PET-MAD (73 atoms): 243 s on 16 vCPUs (AMD EPYC).", "r²SCAN+rVV10 single point on a slab in our DFT code, with a search for lower electronic states, 2 runs (70 to 73 atoms): 106 to 464 s each on 16 vCPUs (AMD EPYC, Intel Xeon).", "optB88-vdW single point on a slab in our DFT code, with a search for lower electronic states, 2 runs (70 to 73 atoms): 40 to 90 s each on 16 vCPUs (AMD EPYC, Intel Xeon).", "RPBE single point on a slab in our DFT code, with a search for lower electronic states, 2 runs (70 to 73 atoms): 27 to 108 s each on 16 vCPUs (AMD EPYC, Intel Xeon).", "rev-vdW-DF2 force constants of an adsorbate by finite differences in our DFT code (73 atoms): 775 s on 16 vCPUs (Intel Xeon)."]}